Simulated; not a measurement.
{"formula": "Ba2Ag2Au4Al", "space_group": "I4/mmm", "property": "Mössbauer parameters", "of": {"nucleus": "197Au"}, "method": {"name": "r²SCAN", "program": "dft", "known_error": "Those of linear gold(I) were 11 to 38% too small, and those of square-planar gold(III) up to 1.9 mm/s off, most of all where the measured one is near zero."}, "notes": ["Spin–orbit coupling is left out, which can move the gradients at and beside Au. In our tests it moved some heavy elements' by next to nothing, and Bi's in Bi₂Se₃ by over half.", "The line was fitted to shifts from −1.47 to +2.45 mm/s, so one outside that range may be further off."], "structure": {"cell": {"a": 7.02, "c": 8.886}, "sites": [["Ba", "4d", 0, 0.5, 0.25], ["Ag", "4e", 0, 0, 0.3134], ["Au", "8h", 0.262, 0.262, 0], ["Al", "2a", 0, 0, 0]], "relaxed_in": "r²SCAN", "starting_structure": "a calculated one from the Alexandria database"}, "values": {"sites": {"Au": {"isomer_shift_mm_per_s": null, "quadrupole_splitting_mm_per_s": -2.66, "Vzz_1e21_V_per_m2": -24.9, "asymmetry": 0.21, "Vzz_axis": "at right angles to c (towards a neighbouring Al)"}}}, "ground_state": {"method": "r²SCAN", "program": "dft", "energy_above_hull_meV_per_atom": 112, "magnetic_order": "none"}, "notes_on_the_results": {"notes": ["The parameters are for atoms at rest. Velocities are for the γ ray of 77.3 keV. The splitting has the sign of eQVzz, for the ground level's tabulated quadrupole moment Q of +547 mb (Stone, IAEA, INDC(NDS)-0833, 2021).", "At Au the isomer shift comes out as +6.46 mm/s.", "By Löwdin's projections in the DFT code, Au's d orbitals hold 9.73 electrons, and dxy + dx²−y² − (dxz + dyz)/2 − dz² is +0.03, with z along the axis of Vzz. These counts move charge from anions to cations, so they compare only between sites with like neighbours, and to about 0.03 electron. A positive imbalance makes Vzz more positive, but uneven p orbitals, which aren't counted, often outweigh it.", "The isomer shift is against a source in Pt, from the density at the nucleus by a straight line that is fitted to the measured shifts of 12 sites. It misses those by nearly a fifth of their range, so the shift isn't given as a value."]}, "run_times": {"this_property": ["r²SCAN single point with electric field gradients (9 atoms, 2,000 k-points): 66 s on 4 vCPUs (Intel Xeon).", "r²SCAN single point with electric field gradients on a coarser k-mesh as a check (9 atoms, 10×10×10 k-mesh): 88 s on 4 vCPUs (Intel Xeon).", "r²SCAN single point (9 atoms, 432 k-points): 49 s on 4 vCPUs (Intel Xeon).", "Together these used 14 vCPU-minutes."]}}